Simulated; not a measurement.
{"formula": "SiC", "space_group": "R3m", "property": "point defect", "of": {"defect": "Si on C's site", "site": ["C", "3a", 0, 0, 0.25]}, "method": {"name": "r²SCAN supercell at one k-point, searched from several starting structures in PBEsol, corrected for its size, and set against HSE06's band edges", "program": "VASP 6.6.1, with our DFT code for the band edges and the permittivity, and pydefect 0.10.1 for the correction", "known_error": "This sort of defect wasn't checked systematically, but donors' levels deeper than 0.1 eV were 0.4 eV from measured ones on average, and anion vacancies' 0.6 eV; formation energies were 0.5 eV off for Schottky and Frenkel pairs, nearly all in halides, and a like calculation of neutral oxygen vacancies was 0.8 eV off."}, "notes": ["An electron that might trap itself beside it wasn't sought. Only the nearest neighbours are listed, so longer bonds may be left out.", "The remaining notes are on the crystal's structure and ground state.", "The gap in r²SCAN is typically 20 to 30% too narrow, by our tests."], "caution": "Some of these results are doubtful; see the notes after them.", "values": {"stable_charges": null, "transition_levels": null, "formation_energy_with_fermi_level_at_valence_band_top_eV": null, "formation_energy_with_fermi_level_in_mid_gap_eV": null}, "structure": {"cell": {"a": 3.078, "c": 68.004}, "sites": [["Si", "3a", 0, 0, 0], ["Si", "3a", 0, 0, 0.0741], ["Si", "3a", 0, 0, 0.1482], ["Si", "3a", 0, 0, 0.2223], ["Si", "3a", 0, 0, 0.2963], ["Si", "3a", 0, 0, 0.4445], ["Si", "3a", 0, 0, 0.5926], ["Si", "3a", 0, 0, 0.7037], ["Si", "3a", 0, 0, 0.8519], ["C", "3a", 0, 0, 0.0278], ["C", "3a", 0, 0, 0.1019], ["C", "3a", 0, 0, 0.1759], ["C", "3a", 0, 0, 0.25], ["C", "3a", 0, 0, 0.3241], ["C", "3a", 0, 0, 0.4723], ["C", "3a", 0, 0, 0.6205], ["C", "3a", 0, 0, 0.7316], ["C", "3a", 0, 0, 0.8797]], "relaxed_in": "r²SCAN", "starting_structure": "a measured one from the Crystallography Open Database"}, "ground_state": {"method": "r²SCAN", "program": "our DFT code", "energy_above_hull_meV_per_atom": 0, "magnetic_order": "none"}, "notes_on_the_results": {"notes": ["Charges from +2 to −2 were calculated, in a supercell of 162 atoms whose images lie 9.2 Å apart. There, at one mean-value k-point, away from Γ, VASP relaxed 17 defect structures with PBEsol, and then, with r²SCAN, the best at each charge that the defect held. A relaxation stops, often at its first step in the second functional, once it is predicted to gain under 4 meV more in the first or 8 meV in the second, and that gain is counted. One that runs out of steps may have up to 50 meV left. The size correction (after Kumagai and Oba) uses a static permittivity of 9.8 to 10.3 by axis. Of three sites it is on the one that is lowest at a charge of 0, by 0.01 and 0.04 eV in PBEsol. Its other charges were started only there, and on another site its levels may differ. Of the nine sites that C has, only three were calculated.", "The band edges are HSE06's, by our DFT code, 2.9 eV apart. Aligned by the mean electrostatic potential, HSE06's valence-band top lies 0.49 eV below r²SCAN's, and its conduction-band bottom 0.03 eV above r²SCAN's, whose gap is 2.40 eV with the supercell's settings. Unless it is said below, a deep level stays put while those edges move, so its depth changes by that edge's shift.", "The defect's levels aren't settled, since at a charge of +1 a run didn't finish or didn't settle.", "The study goes on without counting those runs of the defect, so none of the numbers below is settled. As the Fermi level rises through the gap, the defect's charge goes from +2 to 0. (+2/0) isn't settled: at a charge of +1, a state that holds its electron may be missing. Whatever that state's energy, the charges +2 and 0 cross 0.54 eV above the valence-band top and 2.38 eV below the conduction-band bottom. The charge of 0 may not be stable at all, since the state at a charge of +1 may lie lower.", "At a charge of 0, it has 4 Si at 2.13 Å, where C had 4 Si at 1.89 Å. At a charge of +2, it has 4 Si at 2.15 to 2.30 Å, where C had 4 Si at 1.89 Å.", "Formation energy, not settled: 3.99 eV with the Fermi level in mid-gap (2.91 eV at the valence-band top and 3.99 eV at the conduction-band bottom), under the conditions of growth that favour the defect most, with chemical potentials, counted from the elements at 0 K, of 0.00 eV for Si and −0.60 eV for C, in equilibrium with elemental Si. Under the conditions that favour it least, it costs 1.20 eV more.", "At a charge of +1 at least one starting structure didn't settle, or rearranged the whole cell, and is left out.", "These further numbers aren't settled. A state at a charge of +1 isn't counted, since a carrier might trap itself more deeply. If it is counted, then by r²SCAN's own states, at +2, +1 and 0, (+2/+1) lies 0.25 eV above the valence-band top, and (+1/0) lies 0.82 eV above the valence-band top. At a charge of +1 the search for a trapped hole found one that is bound by 0.80 eV, but only 24% of it lies on its leading atom. The distortion that traps the hole costs 0.37 eV, so that its light would peak at 1.75 eV."]}, "run_times": {"this_property": ["Our DFT code, r²SCAN single point (18 atoms, 64 k-points): 4 s on 4 vCPUs (Intel Xeon 6975P-C).", "Our DFT code, HSE06 single point with band energies (18 atoms, 64 k-points, bands at 2 k-points): 58 s on 16 vCPUs (Intel Xeon).", "Our DFT code, r²SCAN single point with band energies (18 atoms, 100 k-points, bands at 4 k-points): 8 s on 4 vCPUs (AMD EPYC).", "Our DFT code, r²SCAN DFPT Γ-point phonons, permittivity and Born charges with their ground state (18 atoms, 64 k-points, further k-points of its own for the field's response): 91 s on 4 vCPUs (Intel Xeon 6975P-C).", "pydefect, finite-size charge corrections, 18 runs: 2 to 6 s each on 4 vCPUs, summing to 66 s.", "Its runs, timed or not, include those on the perfect crystal, and any on an element, but not those behind its hull of competing phases."]}}